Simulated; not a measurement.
{"formula": "K3NO4", "space_group": "Pnma", "property": "electronic permittivity and Born charges", "method": {"name": "HSE06 perturbation theory, with the ions held, on the structure from r²SCAN", "program": "dft", "known_error": "In our tests of HSE06 on 19 crystals without moments, the electronic permittivity was typically 2% from the measured one, and at worst 35% too low."}, "notes": ["The indices and the reflectance, at normal incidence, hold well below the gap and above the vibrations, and the polarisability is by Clausius and Mossotti's relation. A single permittivity is a mean over directions, and the single index and the reflectance follow from the mean electronic permittivity. The principal indices are listed lowest first, and the birefringence is their spread.", "Tensors have x along a and y in the plane of a and b, and a Born tensor is that of the atom at its site's listed position, with a row for each direction of the field. An element's sites are numbered in the structure's order.", "The structure's stability wasn't tested in HSE06.", "The remaining notes are on the crystal's structure and ground state.", "The gap in r²SCAN is typically 20 to 30% too narrow, by our tests."], "structure": {"cell": {"a": 10.86, "b": 7.934, "c": 5.679}, "sites": [["K", "4c", 0.0685, 0.25, 0.1252], ["K", "8d", 0.1435, 0.0081, 0.6761], ["N", "4c", 0.384, 0.25, 0.7874], ["O", "4c", 0.2728, 0.25, 0.9074], ["O", "4c", 0.4797, 0.25, 0.9505], ["O", "8d", 0.1077, 0.6062, 0.1497]], "relaxed_in": "r²SCAN", "starting_structure": "a measured one from the Crystallography Open Database"}, "values": {"electronic_permittivity": 2.37, "refractive_index": 1.54, "principal_refractive_indices": [1.536, 1.539, 1.542], "birefringence": 0.006, "reflectance_below_the_gap": 0.045, "electronic_polarisability_Å3_per_formula_unit": 9.15, "electronic_permittivity_tensor": [[2.38, 0, 0], [0, 2.37, 0], [0, 0, 2.36]], "born_charges_e": [{"site": "K1", "mean": 1.23, "tensor": [[1.23, 0, -0.1], [0, 1.21, 0], [-0.02, 0, 1.24]]}, {"site": "K2", "mean": 1.15, "tensor": [[1.18, 0.02, 0.05], [0.03, 1.16, 0.12], [0.04, 0.14, 1.11]]}, {"site": "N", "mean": 2.0, "tensor": [[1.99, 0, -0.05], [0, 2.04, 0], [-0.04, 0, 1.97]]}, {"site": "O1", "mean": -1.41, "tensor": [[-1.85, 0, 0.37], [0, -1.13, 0], [0.39, 0, -1.25]]}, {"site": "O2", "mean": -1.39, "tensor": [[-1.56, 0, -0.44], [0, -1.11, 0], [-0.42, 0, -1.5]]}, {"site": "O3", "mean": -1.36, "tensor": [[-1.09, -0.02, -0.08], [-0.01, -1.66, -0.44], [-0.08, -0.43, -1.33]]}]}, "ground_state": {"method": "r²SCAN", "program": "dft", "energy_above_hull_meV_per_atom": 0, "magnetic_order": "none"}, "run_times": {"this_property": ["HSE06 single point (32 atoms, 8 k-points): 45 s on 16 vCPUs (Intel Xeon).", "HSE06 DFPT permittivity and Born charges with their ground state (32 atoms, 8 k-points, further k-points of its own for the field's response): 92 s on 16 vCPUs (Intel Xeon).", "Together these used 37 vCPU-minutes."]}}